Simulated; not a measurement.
{"formula": "AgBi3", "space_group": "Imm2", "property": "relaxed structure and formation energy", "method": {"name": "r²SCAN+rVV10", "program": "dft", "known_error": "On layered crystals in our tests, it missed measured formation enthalpies by 0.08 eV per atom and volumes by 1.9% on average. Its competing phases and elements may have used one too. Put on one zero, their energies agreed within 0.13 meV per atom in nine of ten, but about one magnetic run in fifty ended in another state."}, "notes": ["A learned potential took the relaxation's first steps, and DFT finished it. No distortion of lower symmetry was looked for, except any that an order of spins or orbitals brings, so the crystal may be unstable against one.", "The values with spin–orbit coupling rest on a further run, with no atom moved. All the others leave it out.", "The hull is built from a list of measured and predicted phases of these elements, in the same method. Most of those were relaxed by a learned potential and then loosely by DFT, which in a few left the potential's cell as it was.", "In our tests the cohesive energies of 22 transition metals missed by 0.4 eV per atom on average, and a compound carries its elements' errors in proportion.", "Without spin–orbit coupling, which lowers free atoms of Tl, Pb, Bi and Po, the cohesive energy is too high.", "The states at the Fermi level are averaged over about 0.1 eV.", "A label such as Bi1 counts that element's sites, in the structure's order.", "The formation energy is relative to fcc Ag and rhombohedral Bi.", "Our list of phases has no other structure of this formula, so none was compared."], "structure": {"cell": {"a": 3.358, "b": 12.575, "c": 5.449}, "sites": [["Ag", "2a", 0, 0, 0], ["Bi", "2b", 0, 0.5, 0.0337], ["Bi", "4d", 0, 0.3113, 0.6383]], "relaxed_in": "r²SCAN+rVV10", "before_relaxation": {"source": "a calculated one from the Alexandria database", "space_group": "Imm2", "cell": {"a": 3.374, "b": 12.525, "c": 5.582}, "sites": [["Ag", "2a", 0, 0, 0], ["Bi", "2b", 0, 0.5, 0.0296], ["Bi", "4d", 0, 0.3045, 0.6412]]}}, "values": {"formation_energy_eV_per_atom": 0.164, "energy_above_hull_meV_per_atom": 164, "cohesive_energy_eV_per_atom": 2.54, "band_gap_eV": 0.0, "states_at_fermi_level_per_eV_per_atom": 0.43, "unenhanced_sommerfeld_coefficient_mJ_per_K2_per_mol_of_atoms": 1.01, "density_g_per_cm3": 10.61, "volume_Å3_per_atom": 28.76, "magnetic_order": "none", "formation_energy_with_spin_orbit_eV_per_atom": 0.17, "band_gap_with_spin_orbit_eV": 0.0, "states_at_fermi_level_with_spin_orbit_per_eV_per_atom": 0.51, "dimensions_of_bonding": 2, "is_polar": true, "nearest_neighbours_Å": {"Ag–Bi": 3.0}, "neighbours": {"Ag": "8 Bi (4 at 3.00, 2 at 3.05 and 2 at 3.36 Å) and 2 Ag at 3.36 Å", "Bi1": "4 Ag (2 at 3.05 and 2 at 3.36 Å) and 4 Bi (2 at 3.21 and 2 at 3.36 Å)", "Bi2": "2 Ag at 3.00 Å and 7 Bi (1 at 3.21, 2 at 3.36 and 4 at 3.55 Å)"}, "lowest_mixture_of_other_formulas": [{"formula": "Bi", "share_of_atoms": 0.75}, {"formula": "Ag", "share_of_atoms": 0.25}], "energy_above_that_mixture_meV_per_atom": 164}, "notes_on_the_results": {"notes": ["The strongest bonds, judged by their lengths, form layers, and the shortest contact between those is Bi–Bi at 3.55 Å.", "No moments survive from a start with parallel spins."]}, "run_times": {"relaxation_and_ground_state": ["The learned potential PET-MAD, first guess at the structure, which DFT may not use (4 atoms): 20 s on 4 vCPUs (Intel Xeon).", "r²SCAN+rVV10 single point, 3 runs (4 atoms): from 8 s (432 k-points, light settings) to 11 s (432 k-points, spin-polarised, light settings) on 4 vCPUs, summing to 30 s.", "r²SCAN+rVV10 relaxation (4 atoms, 432 k-points, 8 steps): 20 s on 4 vCPUs (AMD EPYC 9R45).", "r²SCAN+rVV10 relaxation (4 atoms, 1,920 k-points, 7 steps): 22 s on 16 vCPUs (AMD EPYC).", "r²SCAN+rVV10 single point with band energies (4 atoms, 432 k-points, bands at 307 k-points): 17 s on 4 vCPUs (AMD EPYC 9R45).", "r²SCAN+rVV10 single point with density of states (4 atoms, 1,296 k-points): 23 s on 4 vCPUs (Intel Xeon 6975P-C).", "r²SCAN+rVV10+SOC single point with density of states (4 atoms, 1,296 k-points): 68 s on 4 vCPUs (AMD EPYC 9R45).", "Together these used 18 vCPU-minutes."]}}